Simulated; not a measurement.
{"material": "MoB on Ge(110)", "family": "metallic compounds on silicon and germanium", "design": {"semiconductor": "Ge", "face": "(110)", "contact": "MoB"}, "name": "MoB on Ge(110)", "semiconductor": "Ge", "semiconductor_face": "(110)", "contact": "MoB", "contact_structure": "relaxed from COD 9008953", "contact_space_group": "I4_1/amd", "spin": "none, so any magnetic order is left out", "terminating_element": null, "segregated_element": null, "method": "Periodic cells of alternating semiconductor and contact, each with two interfaces and its own orientation of the contact, which takes the strain. The learned potential PET-MAD chose each cell's endings and arrangement. Our DFT code then relaxed all but the semiconductor's middle in r²SCAN (PAW, 480 eV). A barrier joins r²SCAN's Fermi level to the bulk's HSE06 band edges through the electrostatic potential in that middle, with spin–orbit coupling in the valence edge. It and the interface energy are means of the cell's two interfaces. The interface energy is against the bulk semiconductor and the strained contact, whose strain energy is the learned potential's, at the chemical potentials given, which are in the middle of any range that is left free, and against the pure element for any added atoms. That with no reservoir has each cell at the potentials that favour it least, of those that the two crystals allow. A relaxation has settled once its forces are under 0.12 eV/Å and the next step promises under 0.03 eV, or once they are under 0.35 eV/Å and two steps have gained under 0.03 eV.", "check_against_measurements": {"summary": "This method failed its comparison with measurements on such contacts. Against published barriers of 12 compound contacts on Si and Ge, half of them sputtered nitrides and most with one reading, it was 0.30 eV off (root mean square). The difference between two contacts was 0.36 eV off, which is worse than the 0.26 eV of predicting none, and had the right sign in only 7 of 18 pairs that differ by 0.2 eV or more. Three of the nitrides, including the worst miss, had an amorphous layer at the interface, which the calculation lacks, but it fails without them too. SiGe and interface energies are unchecked. So these values are this method's, and aren't known to be a real contact's.", "properties": {}}, "known_limit": "In the comparison with measurements, six of the seven contacts on Ge whose electron barriers were calculated under 0.35 eV measure 0.49 to 0.60 eV. So a low calculated electron barrier on Ge, or a high one for holes, is probably not a real contact's.", "notes": ["every interface is clean and at 0 K; the search lets the outer 3 to 4 Å of each crystal mix, which for a reactive metal can take up most or all of the contact, as that may be only 11 Å thick", "the search is short and can miss the lowest arrangement, and the barriers have no image lowering or band bending", "the k-mesh is shifted to leave out the zone's centre, so states at a band's very edge aren't sampled; a negative barrier means that the Fermi level lies in the band, and its size is rough", "VASP supplied the band edges' small steps from the k-mesh to the true extrema, and the spin–orbit shift"], "caution": "Some of these results are doubtful; see the notes after them.", "electron_barrier_eV": 0.45, "hole_barrier_eV": 0.2, "hse06_band_gap_eV": 0.65, "interface_energy_J_per_m2": 1.78, "interface_energy_with_no_reservoir_J_per_m2": 1.78, "values_are": "means over the cells", "cells_without_a_result": 0, "barrier_standard_error_eV": 0.08, "barrier_standard_error_is": "from the 0.14 eV by which such a contact's cells usually scatter", "chemical_potentials_against_the_elements_eV": {"Ge": 0.0, "Mo": -0.53, "B": -0.53}, "cells": [{"contact_face": "(001)", "contact_strains_percent": [5.2, -0.8], "area_angstrom2": 91.1, "formula": "B90Ge100Mo90", "electron_barrier_eV": 0.33, "hole_barrier_eV": 0.33, "interface_energy_J_per_m2": 1.88, "rough_electron_barriers_at_the_semiconductors_upper_and_lower_faces_from_the_field_in_its_middle_eV": [0.39, 0.26], "depth_of_the_deepest_atom_whose_bonding_differs_from_the_bulks_angstrom": 4.0, "k_mesh": [4, 4, 1], "largest_force_eV_per_angstrom": 0.079, "relaxation_settled": true, "thickest_mixed_layer_angstrom": 0.0, "contact_atoms": 180, "contact_atoms_over_3.6_angstrom_from_the_semiconductors": 137, "structure_from_the_learned_potential": {"lattice_angstrom": [[8.027, 5.676, 0.0], [-8.027, 5.676, 0.0], [-7.974, -0.049, 45.538]], "species": ["Mo", "Mo", "Mo", "Mo", "Mo", "Mo", "Mo", "Mo", "Mo", "B", "B", "B", "B", "B", "B", "B", "B", "B", "B", "B", "B", "B", "B", "B", "B", "B", "B", "Mo", "Mo", "Mo", "Mo", "Mo", "Mo", "Mo", "Mo", "Mo", "Ge", "Ge", "Ge", "Ge", "Ge", "Ge", "Ge", "Ge", "Ge", "Ge", "Ge", "Ge", "Ge", "Ge", "Ge", "Ge", "Ge", "Ge", "Ge", "Ge", "Ge", "Ge", "Ge", "Ge", "Ge", "Ge", "Ge", "Ge", "Ge", "Ge", "Ge", "Ge", "Ge", "Ge", "Ge", "Ge", "Ge", "Ge", "Ge", "Ge", "Ge", "Ge", "Ge", "Ge", "Ge", "Ge", "Ge", "Ge", "Ge", "Ge", "Ge", "Ge", "Ge", "Ge", "Ge", "Ge", "Ge", "Ge", "Ge", "Ge", "Ge", "Ge", "Ge", "Ge", "Ge", "Ge", "Ge", "Ge", "Ge", "Ge", "Ge", "Ge", "Ge", "Ge", "Ge", "Ge", "Ge", "Ge", "Ge", "Ge", "Ge", "Ge", "Ge", "Ge", "Ge", "Ge", "Ge", "Ge", "Ge", "Ge", "Ge", "Ge", "Ge", "Ge", "Ge", "Ge", "Ge", "Ge", "Ge", "Ge", "Mo", "Mo", "Mo", "Mo", "Mo", "Mo", "Mo", "Mo", "Mo", "B", "B", "B", "B", "B", "B", "B", "B", "B", "B", "B", "B", "B", "B", "B", "B", "B", "B", "Mo", "Mo", "Mo", "Mo", "Mo", "Mo", "Mo", "Mo", "Mo", "Mo", "Mo", "Mo", "Mo", "Mo", "Mo", "Mo", "Mo", "Mo", "B", "B", "B", "B", "B", "B", "B", "B", "B", "B", "B", "B", "B", "B", "B", "B", "B", "B", "Mo", "Mo", "Mo", "Mo", "Mo", "Mo", "Mo", "Mo", "Mo", "Mo", "Mo", "Mo", "Mo", "Mo", "Mo", "Mo", "Mo", "Mo", "B", "B", "B", "B", "B", "B", "B", "B", "B", "B", "B", "B", "B", "B", "B", "B", "B", "B", "Mo", "Mo", "Mo", "Mo", "Mo", "Mo", "Mo", "Mo", "Mo", "Mo", "Mo", "Mo", "Mo", "Mo", "Mo", "Mo", "Mo", "Mo", "B", "B", "B", "B", "B", "B", "B", "B", "B", "B", "B", "B", "B", "B", "B", "B", "B", "B", "Mo", "Mo", "Mo", "Mo", "Mo", "Mo", "Mo", "Mo", "Mo"], "cartesian_positions_angstrom": [[-1.437, 5.751, -16.453], [-0.557, 1.344, -16.453], [-4.124, 7.649, -16.455], [-5.897, 5.121, -16.455], [3.016, 6.386, -16.447], [5.686, 4.485, -16.447], [-3.22, 3.241, -16.445], [1.226, 3.854, -16.444], [0.347, 8.286, -16.446], [5.234, 6.707, -15.76], [0.798, 6.06, -15.76], [3.445, 4.173, -15.753], [2.587, 8.594, -15.752], [-3.664, 5.441, -15.748], [1.669, 1.651, -15.749], [-0.997, 3.546, -15.744], [-1.883, 7.968, -15.745], [-0.111, 10.476, -15.745], [1.694, 7.325, -14.813], [4.334, 5.444, -14.814], [-2.773, 6.707, -14.814], [-7.25, 6.062, -14.814], [-1.895, 2.291, -14.802], [-0.101, 4.802, -14.801], [2.551, 2.906, -14.786], [-4.548, 4.186, -14.785], [-0.999, 9.222, -14.743], [6.537, 5.769, -14.065], [-0.51, 7.0, -14.065], [1.272, 9.536, -14.043], [-3.271, 8.911, -14.042], [-5.014, 6.386, -14.042], [2.112, 5.111, -14.02], [3.917, 7.661, -14.019], [-2.319, 4.51, -14.006], [0.32, 2.587, -14.004], [-2.708, 6.811, -12.514], [1.715, 7.41, -12.5], [4.317, 5.359, -12.501], [-7.312, 5.959, -12.513], [-1.924, 2.308, -12.444], [-0.07, 4.782, -12.445], [-0.996, 9.22, -12.405], [2.486, 2.787, -12.349], [-4.48, 4.298, -12.352], [1.934, 7.005, -10.048], [4.088, 5.769, -10.049], [-2.154, 6.817, -10.043], [0.147, 0.281, -10.042], [-0.051, 5.528, -10.037], [-1.956, 1.572, -10.034], [2.187, 1.636, -9.978], [-4.189, 5.457, -9.98], [-1.999, 8.472, -8.128], [-0.004, 9.975, -8.129], [1.935, 8.469, -8.051], [4.088, 4.302, -8.052], [-2.014, 2.873, -7.983], [0.01, 4.225, -7.987], [2.084, 2.927, -7.949], [-4.089, 4.169, -7.95], [2.007, 7.095, -6.02], [-2.007, 7.095, -6.02], [6.02, 7.095, -6.02], [-6.02, 7.095, -6.02], [-4.013, 5.676, -6.02], [0.0, 0.0, -6.02], [0.0, 5.676, -6.02], [4.013, 5.676, -6.02], [-4.013, 4.257, -4.013], [0.0, 9.932, -4.013], [0.0, 4.257, -4.013], [4.013, 4.257, -4.013], [-2.007, 8.514, -4.013], [2.007, 2.838, -4.013], [2.007, 8.514, -4.013], [-2.007, 2.838, -4.013], [-2.007, 7.095, -2.007], [-6.02, 7.095, -2.007], [2.007, 7.095, -2.007], [6.02, 7.095, -2.007], [-8.027, 5.676, -2.007], [4.013, 5.676, -2.007], [-4.013, 5.676, -2.007], [0.0, 5.676, -2.007], [0.0, 9.932, 0.0], [4.013, 4.257, 0.0], [-4.013, 4.257, 0.0], [0.0, 4.257, 0.0], [2.007, 2.838, 0.0], [-2.007, 2.838, 0.0], [-2.007, 8.514, 0.0], [2.007, 8.514, 0.0], [-6.02, 7.095, 2.007], [6.02, 7.095, 2.007], [-2.007, 7.095, 2.007], [2.007, 7.095, 2.007], [4.013, 5.676, 2.007], [0.0, 5.676, 2.007], [-8.027, 5.676, 2.007], [-4.013, 5.676, 2.007], [4.013, 4.257, 4.013], [0.0, 4.257, 4.013], [0.0, 9.932, 4.013], [-4.013, 4.257, 4.013], [-2.007, 2.838, 4.013], [2.007, 8.514, 4.013], [2.007, 2.838, 4.013], [-2.007, 8.514, 4.013], [6.02, 7.095, 6.02], [2.007, 7.095, 6.02], [-6.02, 7.095, 6.02], [-2.007, 7.095, 6.02], [0.0, 5.676, 6.02], [-4.013, 5.676, 6.02], [4.013, 5.676, 6.02], [0.0, 0.0, 6.02], [-2.091, 8.539, 8.052], [-1.948, 2.713, 8.186], [-0.084, 4.336, 8.165], [1.951, 8.323, 8.173], [-3.992, 4.082, 8.11], [1.964, 2.987, 7.952], [4.019, 4.436, 8.163], [0.021, 9.879, 8.002], [-3.444, 6.488, 8.766], [-5.808, 6.794, 9.612], [-1.138, 8.896, 10.772], [4.375, 5.422, 10.676], [1.792, 7.356, 10.684], [-0.063, 4.787, 10.755], [-1.792, 2.203, 10.756], [-7.771, 5.323, 10.243], [2.674, 3.058, 10.968], [-4.502, 4.121, 10.84], [-2.652, 6.54, 11.002], [-0.467, 6.931, 12.386], [-3.191, 8.868, 12.424], [6.625, 5.711, 12.305], [2.15, 5.137, 12.364], [3.965, 7.598, 12.351], [1.268, 9.505, 12.326], [0.348, 2.607, 12.397], [-2.275, 4.408, 12.425], [-4.971, 6.342, 12.411], [-0.95, 9.164, 13.119], [4.405, 5.399, 13.127], [1.733, 7.313, 13.125], [2.597, 2.878, 13.169], [-0.053, 4.755, 13.156], [-1.847, 2.22, 13.133], [-7.201, 6.037, 13.075], [-4.522, 4.128, 13.142], [-2.748, 6.638, 13.204], [3.503, 4.152, 14.111], [-1.837, 7.909, 14.117], [-0.062, 10.442, 14.047], [0.845, 6.034, 14.113], [5.291, 6.646, 14.085], [2.617, 8.551, 14.089], [1.7, 1.61, 14.086], [-0.946, 3.484, 14.112], [-3.635, 5.378, 14.131], [5.751, 4.458, 14.787], [0.39, 8.239, 14.785], [3.064, 6.353, 14.791], [1.28, 3.833, 14.797], [-0.518, 1.276, 14.778], [-1.382, 5.698, 14.81], [-3.183, 3.167, 14.804], [-4.091, 7.606, 14.811], [-5.877, 5.076, 14.783], [-0.059, 10.439, 16.57], [1.717, 1.611, 16.571], [3.511, 4.137, 16.579], [2.614, 8.551, 16.58], [-3.63, 5.391, 16.58], [-1.843, 7.917, 16.579], [5.294, 6.652, 16.58], [-0.946, 3.494, 16.579], [0.836, 6.029, 16.581], [-5.859, 5.079, 17.246], [-4.076, 7.6, 17.25], [5.739, 4.446, 17.249], [-3.181, 3.184, 17.252], [-1.398, 5.706, 17.251], [0.385, 8.233, 17.248], [-0.507, 1.289, 17.247], [1.281, 3.818, 17.251], [3.063, 6.342, 17.251], [-7.193, 6.022, 18.291], [2.618, 2.869, 18.293], [4.403, 5.392, 18.299], [-4.517, 4.131, 18.298], [-2.734, 6.652, 18.297], [-0.949, 9.175, 18.293], [-1.84, 2.236, 18.298], [-0.056, 4.76, 18.297], [1.727, 7.286, 18.299], [1.278, 9.495, 18.972], [-4.966, 6.341, 18.972], [-3.178, 8.861, 18.974], [3.958, 7.6, 18.975], [-2.284, 4.445, 18.974], [-0.502, 6.97, 18.974], [6.636, 5.705, 18.973], [0.392, 2.553, 18.973], [2.175, 5.079, 18.975], [-7.191, 6.023, 20.747], [2.62, 2.87, 20.746], [4.404, 5.392, 20.747], [-4.516, 4.131, 20.746], [-2.732, 6.653, 20.746], [-0.948, 9.176, 20.746], [-1.839, 2.238, 20.747], [-0.055, 4.761, 20.746], [1.728, 7.285, 20.747], [1.281, 9.49, 21.431], [-4.962, 6.337, 21.43], [-3.178, 8.859, 21.431], [3.957, 7.598, 21.431], [-2.286, 4.444, 21.431], [-0.503, 6.967, 21.431], [6.632, 5.706, 21.432], [0.39, 2.553, 21.432], [2.173, 5.076, 21.431], [-5.854, 5.076, 22.451], [-4.07, 7.598, 22.451], [5.74, 4.444, 22.452], [-3.178, 3.184, 22.451], [-1.395, 5.706, 22.451], [0.389, 8.228, 22.451], [-0.502, 1.292, 22.452], [1.281, 3.814, 22.452], [3.065, 6.337, 22.452], [-0.057, 10.438, 23.136], [1.727, 1.609, 23.136], [3.511, 4.131, 23.136], [2.619, 8.546, 23.136], [-3.624, 5.393, 23.136], [-1.84, 7.915, 23.136], [5.294, 6.654, 23.136], [-0.949, 3.501, 23.136], [0.835, 6.023, 23.136], [0.391, 8.23, 24.91], [-5.852, 5.077, 24.91], [-4.068, 7.6, 24.91], [3.066, 6.338, 24.91], [-3.176, 3.185, 24.911], [-1.393, 5.706, 24.911], [5.742, 4.447, 24.91], [-0.501, 1.294, 24.911], [1.282, 3.816, 24.911], [2.619, 8.544, 25.587], [-3.624, 5.39, 25.587], [-1.84, 7.913, 25.586], [5.296, 6.654, 25.588], [-0.948, 3.499, 25.59], [0.835, 6.021, 25.588], [-0.056, 10.436, 25.586], [1.729, 1.608, 25.587], [3.512, 4.13, 25.587], [1.283, 9.488, 26.634], [-4.958, 6.336, 26.634], [-3.174, 8.86, 26.634], [3.961, 7.598, 26.633], [-2.285, 4.443, 26.635], [-0.5, 6.966, 26.633], [6.636, 5.706, 26.633], [0.394, 2.554, 26.635], [2.175, 5.075, 26.633], [1.731, 7.282, 27.306], [-4.515, 4.129, 27.306], [-2.728, 6.653, 27.305], [4.408, 5.393, 27.306], [-1.833, 2.239, 27.312], [-0.055, 4.761, 27.311], [-0.944, 9.176, 27.304], [-7.187, 6.022, 27.305], [2.626, 2.87, 27.306]]}, "structure_relaxed_in_r2scan": {"lattice_angstrom": [[8.027, 5.676, 0.0], [-8.027, 5.676, 0.0], [-7.944, -0.025, 45.391]], "species": ["Mo", "Mo", "Mo", "Mo", "Mo", "Mo", "Mo", "Mo", "Mo", "B", "B", "B", "B", "B", "B", "B", "B", "B", "B", "B", "B", "B", "B", "B", "B", "B", "B", "Mo", "Mo", "Mo", "Mo", "Mo", "Mo", "Mo", "Mo", "Mo", "Ge", "Ge", "Ge", "Ge", "Ge", "Ge", "Ge", "Ge", "Ge", "Ge", "Ge", "Ge", "Ge", "Ge", "Ge", "Ge", "Ge", "Ge", "Ge", "Ge", "Ge", "Ge", "Ge", "Ge", "Ge", "Ge", "Ge", "Ge", "Ge", "Ge", "Ge", "Ge", "Ge", "Ge", "Ge", "Ge", "Ge", "Ge", "Ge", "Ge", "Ge", "Ge", "Ge", "Ge", "Ge", "Ge", "Ge", "Ge", "Ge", "Ge", "Ge", "Ge", "Ge", "Ge", "Ge", "Ge", "Ge", "Ge", "Ge", "Ge", "Ge", "Ge", "Ge", "Ge", "Ge", "Ge", "Ge", "Ge", "Ge", "Ge", "Ge", "Ge", "Ge", "Ge", "Ge", "Ge", "Ge", "Ge", "Ge", "Ge", "Ge", "Ge", "Ge", "Ge", "Ge", "Ge", "Ge", "Ge", "Ge", "Ge", "Ge", "Ge", "Ge", "Ge", "Ge", "Ge", "Ge", "Ge", "Ge", "Ge", "Mo", "Mo", "Mo", "Mo", "Mo", "Mo", "Mo", "Mo", "Mo", "B", "B", "B", "B", "B", "B", "B", "B", "B", "B", "B", "B", "B", "B", "B", "B", "B", "B", "Mo", "Mo", "Mo", "Mo", "Mo", "Mo", "Mo", "Mo", "Mo", "Mo", "Mo", "Mo", "Mo", "Mo", "Mo", "Mo", "Mo", "Mo", "B", "B", "B", "B", "B", "B", "B", "B", "B", "B", "B", "B", "B", "B", "B", "B", "B", "B", "Mo", "Mo", "Mo", "Mo", "Mo", "Mo", "Mo", "Mo", "Mo", "Mo", "Mo", "Mo", "Mo", "Mo", "Mo", "Mo", "Mo", "Mo", "B", "B", "B", "B", "B", "B", "B", "B", "B", "B", "B", "B", "B", "B", "B", "B", "B", "B", "Mo", "Mo", "Mo", "Mo", "Mo", "Mo", "Mo", "Mo", "Mo", "Mo", "Mo", "Mo", "Mo", "Mo", "Mo", "Mo", "Mo", "Mo", "B", "B", "B", "B", "B", "B", "B", "B", "B", "B", "B", "B", "B", "B", "B", "B", "B", "B", "Mo", "Mo", "Mo", "Mo", "Mo", "Mo", "Mo", "Mo", "Mo"], "cartesian_positions_angstrom": [[-1.444, 5.742, -16.386], [-0.562, 1.348, -16.386], [-4.135, 7.648, -16.384], [-5.9, 5.119, -16.384], [3.01, 6.383, -16.393], [5.674, 4.499, -16.38], [-3.229, 3.232, -16.382], [1.223, 3.859, -16.381], [0.345, 8.267, -16.381], [5.222, 6.714, -15.692], [0.798, 6.051, -15.692], [3.437, 4.179, -15.693], [2.582, 8.588, -15.693], [-3.672, 5.439, -15.677], [1.665, 1.652, -15.678], [-1.003, 3.545, -15.682], [-1.887, 7.968, -15.683], [-0.12, 10.474, -15.684], [1.692, 7.316, -14.748], [4.327, 5.451, -14.747], [-2.781, 6.704, -14.75], [-7.252, 6.062, -14.75], [-1.896, 2.285, -14.732], [-0.11, 4.805, -14.731], [2.553, 2.908, -14.715], [-4.56, 4.183, -14.716], [-1.004, 9.221, -14.697], [6.531, 5.768, -13.992], [-0.51, 6.999, -13.993], [1.259, 9.522, -13.985], [-3.267, 8.919, -13.984], [-5.017, 6.382, -13.958], [2.119, 5.106, -13.947], [3.9, 7.662, -13.948], [-2.325, 4.496, -13.939], [0.318, 2.594, -13.938], [-2.674, 6.864, -12.438], [1.673, 7.449, -12.41], [4.347, 5.318, -12.41], [-7.357, 5.902, -12.438], [-1.918, 2.33, -12.372], [-0.087, 4.76, -12.371], [-1.004, 9.222, -12.234], [2.492, 2.816, -12.275], [-4.499, 4.274, -12.276], [1.933, 6.984, -10.001], [4.087, 5.786, -10.001], [-2.147, 6.815, -9.994], [0.141, 0.278, -9.994], [-0.055, 5.529, -9.996], [-1.951, 1.564, -9.996], [2.18, 1.628, -9.954], [-4.185, 5.464, -9.955], [-2.001, 8.474, -8.115], [-0.006, 9.971, -8.114], [1.929, 8.478, -8.035], [4.091, 4.292, -8.035], [-2.018, 2.885, -7.969], [0.012, 4.209, -7.968], [2.088, 2.93, -7.94], [-4.094, 4.164, -7.939], [2.007, 7.095, -6.02], [-2.007, 7.095, -6.02], [6.02, 7.095, -6.02], [-6.02, 7.095, -6.02], [-4.013, 5.676, -6.02], [0.0, 0.0, -6.02], [0.0, 5.676, -6.02], [4.013, 5.676, -6.02], [-4.013, 4.257, -4.013], [0.0, 9.932, -4.013], [0.0, 4.257, -4.013], [4.013, 4.257, -4.013], [-2.007, 8.514, -4.013], [2.007, 2.838, -4.013], [2.007, 8.514, -4.013], [-2.007, 2.838, -4.013], [-2.007, 7.095, -2.007], [-6.02, 7.095, -2.007], [2.007, 7.095, -2.007], [6.02, 7.095, -2.007], [-8.027, 5.676, -2.007], [4.013, 5.676, -2.007], [-4.013, 5.676, -2.007], [0.0, 5.676, -2.007], [0.0, 9.932, 0.0], [4.013, 4.257, 0.0], [-4.013, 4.257, 0.0], [0.0, 4.257, 0.0], [2.007, 2.838, 0.0], [-2.007, 2.838, 0.0], [-2.007, 8.514, 0.0], [2.007, 8.514, 0.0], [-6.02, 7.095, 2.007], [6.02, 7.095, 2.007], [-2.007, 7.095, 2.007], [2.007, 7.095, 2.007], [4.013, 5.676, 2.007], [0.0, 5.676, 2.007], [-8.027, 5.676, 2.007], [-4.013, 5.676, 2.007], [4.013, 4.257, 4.013], [0.0, 4.257, 4.013], [0.0, 9.932, 4.013], [-4.013, 4.257, 4.013], [-2.007, 2.838, 4.013], [2.007, 8.514, 4.013], [2.007, 2.838, 4.013], [-2.007, 8.514, 4.013], [6.02, 7.095, 6.02], [2.007, 7.095, 6.02], [-6.02, 7.095, 6.02], [-2.007, 7.095, 6.02], [0.0, 5.676, 6.02], [-4.013, 5.676, 6.02], [4.013, 5.676, 6.02], [0.0, 0.0, 6.02], [-2.093, 8.647, 7.872], [-2.038, 2.784, 8.166], [-0.119, 4.345, 8.148], [1.913, 8.288, 8.126], [-4.159, 4.124, 8.052], [2.024, 2.9, 8.1], [4.008, 4.451, 8.125], [0.016, 9.815, 7.874], [-4.415, 6.337, 9.521], [-6.942, 6.917, 10.056], [-1.699, 8.288, 10.245], [4.478, 5.416, 10.615], [1.726, 7.399, 10.627], [0.236, 4.704, 10.717], [-1.799, 2.191, 10.675], [-8.122, 4.644, 10.232], [2.846, 3.094, 10.752], [-4.536, 4.068, 10.792], [-1.887, 5.766, 9.915], [-0.499, 6.98, 12.217], [-3.123, 8.914, 12.314], [6.665, 5.735, 12.258], [2.239, 5.149, 12.286], [3.99, 7.6, 12.261], [1.282, 9.499, 12.29], [0.433, 2.576, 12.268], [-2.22, 4.428, 12.25], [-4.955, 6.364, 12.212], [-0.918, 9.197, 13.006], [4.469, 5.418, 13.066], [1.73, 7.324, 13.048], [2.671, 2.91, 13.048], [-0.022, 4.792, 13.044], [-1.802, 2.255, 13.05], [-7.142, 6.048, 12.984], [-4.498, 4.155, 13.042], [-2.726, 6.675, 12.967], [3.545, 4.17, 14.039], [-1.812, 7.935, 13.97], [-0.024, 10.466, 13.974], [0.861, 6.059, 14.008], [5.325, 6.68, 14.021], [2.645, 8.566, 14.016], [1.767, 1.628, 13.975], [-0.922, 3.524, 14.0], [-3.59, 5.418, 13.96], [5.79, 4.474, 14.714], [0.403, 8.253, 14.703], [3.097, 6.374, 14.713], [1.312, 3.85, 14.699], [-0.462, 1.322, 14.692], [-1.377, 5.736, 14.676], [-3.164, 3.205, 14.698], [-4.04, 7.612, 14.684], [-5.819, 5.106, 14.682], [-0.017, 10.461, 16.465], [1.755, 1.64, 16.464], [3.548, 4.153, 16.476], [2.643, 8.573, 16.472], [-3.593, 5.412, 16.461], [-1.814, 7.939, 16.465], [5.334, 6.674, 16.473], [-0.922, 3.526, 16.465], [0.86, 6.049, 16.469], [-5.822, 5.106, 17.157], [-4.039, 7.62, 17.158], [5.776, 4.467, 17.169], [-3.151, 3.21, 17.165], [-1.366, 5.731, 17.157], [0.415, 8.254, 17.163], [-0.47, 1.318, 17.16], [1.309, 3.842, 17.161], [3.095, 6.361, 17.168], [-7.16, 6.049, 18.19], [2.649, 2.893, 18.195], [4.434, 5.416, 18.196], [-4.488, 4.156, 18.192], [-2.704, 6.675, 18.189], [-0.919, 9.2, 18.19], [-1.809, 2.263, 18.197], [-0.029, 4.785, 18.194], [1.755, 7.308, 18.197], [1.306, 9.515, 18.882], [-4.933, 6.362, 18.879], [-3.146, 8.881, 18.885], [3.984, 7.622, 18.881], [-2.257, 4.471, 18.881], [-0.475, 6.995, 18.883], [6.665, 5.729, 18.886], [0.418, 2.577, 18.882], [2.202, 5.102, 18.88], [-7.161, 6.046, 20.658], [2.65, 2.892, 20.658], [4.432, 5.418, 20.66], [-4.488, 4.154, 20.658], [-2.705, 6.674, 20.659], [-0.919, 9.197, 20.657], [-1.812, 2.261, 20.661], [-0.03, 4.784, 20.66], [1.755, 7.305, 20.659], [1.31, 9.512, 21.339], [-4.933, 6.36, 21.339], [-3.149, 8.884, 21.34], [3.984, 7.622, 21.339], [-2.259, 4.467, 21.34], [-0.474, 6.99, 21.339], [6.661, 5.729, 21.34], [0.418, 2.576, 21.338], [2.201, 5.099, 21.338], [-5.826, 5.099, 22.369], [-4.042, 7.621, 22.369], [5.769, 4.468, 22.371], [-3.15, 3.207, 22.37], [-1.367, 5.728, 22.371], [0.418, 8.251, 22.371], [-0.474, 1.314, 22.37], [1.31, 3.837, 22.37], [3.092, 6.36, 22.37], [-0.028, 10.457, 23.052], [1.756, 1.629, 23.052], [3.538, 4.155, 23.053], [2.647, 8.568, 23.053], [-3.598, 5.414, 23.051], [-1.811, 7.936, 23.052], [5.322, 6.675, 23.053], [-0.92, 3.521, 23.053], [0.863, 6.044, 23.054], [0.418, 8.252, 24.826], [-5.827, 5.097, 24.825], [-4.042, 7.621, 24.825], [3.093, 6.358, 24.828], [-3.15, 3.204, 24.827], [-1.366, 5.726, 24.827], [5.767, 4.467, 24.826], [-0.474, 1.314, 24.826], [1.308, 3.837, 24.826], [2.646, 8.566, 25.515], [-3.597, 5.413, 25.515], [-1.812, 7.935, 25.514], [5.323, 6.674, 25.517], [-0.92, 3.52, 25.52], [0.862, 6.043, 25.517], [-0.03, 10.457, 25.514], [1.756, 1.629, 25.515], [3.54, 4.151, 25.516], [1.31, 9.511, 26.546], [-4.934, 6.358, 26.544], [-3.152, 8.882, 26.545], [3.986, 7.62, 26.546], [-2.255, 4.466, 26.546], [-0.472, 6.987, 26.546], [6.657, 5.729, 26.545], [0.414, 2.576, 26.545], [2.199, 5.097, 26.545], [1.755, 7.303, 27.242], [-4.488, 4.149, 27.238], [-2.702, 6.675, 27.237], [4.429, 5.416, 27.244], [-1.814, 2.26, 27.243], [-0.026, 4.78, 27.243], [-0.92, 9.196, 27.238], [-7.166, 6.042, 27.237], [2.647, 2.892, 27.238]]}}, {"contact_face": "(001)", "contact_strains_percent": [1.8, -4.0], "area_angstrom2": 113.9, "formula": "B72Ge126Mo72", "electron_barrier_eV": 0.5, "hole_barrier_eV": 0.16, "interface_energy_J_per_m2": 1.74, "rough_electron_barriers_at_the_semiconductors_upper_and_lower_faces_from_the_field_in_its_middle_eV": [0.37, 0.62], "depth_of_the_deepest_atom_whose_bonding_differs_from_the_bulks_angstrom": 6.0, "k_mesh": [4, 2, 1], "largest_force_eV_per_angstrom": 0.094, "relaxation_settled": true, "thickest_mixed_layer_angstrom": 0.0, "contact_atoms": 144, "contact_atoms_over_3.6_angstrom_from_the_semiconductors": 93, "structure_from_the_learned_potential": {"lattice_angstrom": [[-8.027, 5.676, 0.0], [-4.013, -11.351, 0.0], [0.127, 4.618, 37.679]], "species": ["Mo", "Mo", "Mo", "Mo", "Mo", "Mo", "Mo", "Mo", "Mo", "Mo", "Mo", "Mo", "B", "B", "B", "B", "B", "B", "B", "B", "B", "B", "B", "B", "B", "B", "B", "B", "B", "B", "B", "B", "B", "B", "B", "B", "Mo", "Mo", "Mo", "Mo", "Mo", "Mo", "Mo", "Mo", "Mo", "Mo", "Mo", "Mo", "Ge", "Ge", "Ge", "Ge", "Ge", "Ge", "Ge", "Ge", "Ge", "Ge", "Ge", "Ge", "Ge", "Ge", "Ge", "Ge", "Ge", "Ge", "Ge", "Ge", "Ge", "Ge", "Ge", "Ge", "Ge", "Ge", "Ge", "Ge", "Ge", "Ge", "Ge", "Ge", "Ge", "Ge", "Ge", "Ge", "Ge", "Ge", "Ge", "Ge", "Ge", "Ge", "Ge", "Ge", "Ge", "Ge", "Ge", "Ge", "Ge", "Ge", "Ge", "Ge", "Ge", "Ge", "Ge", "Ge", "Ge", "Ge", "Ge", "Ge", "Ge", "Ge", "Ge", "Ge", "Ge", "Ge", "Ge", "Ge", "Ge", "Ge", "Ge", "Ge", "Ge", "Ge", "Ge", "Ge", "Ge", "Ge", "Ge", "Ge", "Ge", "Ge", "Ge", "Ge", "Ge", "Ge", "Ge", "Ge", "Ge", "Ge", "Ge", "Ge", "Ge", "Ge", "Ge", "Ge", "Ge", "Ge", "Ge", "Ge", "Ge", "Ge", "Ge", "Ge", "Ge", "Ge", "Ge", "Ge", "Ge", "Ge", "Ge", "Ge", "Ge", "Ge", "Ge", "Ge", "Ge", "Ge", "Ge", "Ge", "Ge", "Ge", "Ge", "Ge", "Ge", "Ge", "Mo", "Mo", "Mo", "Mo", "Mo", "Mo", "Mo", "Mo", "Mo", "Mo", "Mo", "Mo", "B", "B", "B", "B", "B", "B", "B", "B", "B", "B", "B", "B", "B", "B", "B", "B", "B", "B", "B", "B", "B", "B", "B", "B", "Mo", "Mo", "Mo", "Mo", "Mo", "Mo", "Mo", "Mo", "Mo", "Mo", "Mo", "Mo", "Mo", "Mo", "Mo", "Mo", "Mo", "Mo", "Mo", "Mo", "Mo", "Mo", "Mo", "Mo", "B", "B", "B", "B", "B", "B", "B", "B", "B", "B", "B", "B", "B", "B", "B", "B", "B", "B", "B", "B", "B", "B", "B", "B", "Mo", "Mo", "Mo", "Mo", "Mo", "Mo", "Mo", "Mo", "Mo", "Mo", "Mo", "Mo"], "cartesian_positions_angstrom": [[-1.143, -0.947, -14.962], [-4.164, -9.468, -14.969], [-7.181, -8.524, -14.947], [-5.163, -2.839, -14.97], [-2.152, -3.78, -14.949], [-4.166, 0.01, -14.94], [-9.18, -4.746, -14.965], [-3.157, -6.62, -14.962], [-6.16, -5.686, -14.964], [-6.156, 3.765, -14.932], [-8.167, -1.88, -14.962], [-7.163, 0.958, -14.931], [-11.186, -5.69, -14.232], [-3.155, -1.884, -14.225], [-2.167, 0.937, -14.213], [-8.164, 2.833, -14.197], [-10.188, -2.842, -14.251], [-5.165, -7.582, -14.235], [-7.16, -3.783, -14.255], [-4.15, -4.727, -14.231], [-9.171, 0.012, -14.214], [-6.167, -0.93, -14.208], [-8.175, -6.646, -14.214], [-5.171, 1.883, -14.148], [-7.66, 4.243, -13.249], [-10.693, -4.262, -13.283], [-5.673, -9.002, -13.265], [-3.651, -3.301, -13.251], [-9.685, -1.416, -13.286], [-2.643, -0.482, -13.22], [-4.651, -6.158, -13.274], [-7.665, -5.216, -13.304], [-6.663, -2.359, -13.265], [-8.672, 1.423, -13.229], [-8.675, -8.064, -13.197], [-5.682, 0.483, -13.183], [-1.637, -2.376, -12.498], [-4.653, -10.874, -12.504], [-4.664, -1.419, -12.504], [-8.676, -3.315, -12.544], [-3.676, -8.056, -12.494], [-6.643, -7.116, -12.482], [-7.686, -0.48, -12.479], [-9.698, -6.149, -12.474], [-3.646, 1.397, -12.416], [-2.657, -5.196, -12.463], [-5.649, -4.267, -12.512], [-6.703, 2.373, -12.389], [-7.894, 4.362, -10.78], [-10.733, -4.294, -10.868], [-6.61, -2.339, -10.902], [-5.743, -9.164, -10.758], [-8.684, -8.042, -10.832], [-9.703, -1.438, -10.973], [-3.662, -3.177, -10.851], [-7.663, -5.214, -11.041], [-4.648, -6.148, -10.818], [-9.081, 1.586, -10.569], [-4.393, -0.068, -10.28], [-6.636, 0.949, -9.85], [-9.872, -4.022, -8.479], [-1.944, -2.981, -8.212], [-7.592, -4.872, -8.71], [-7.983, -7.289, -8.133], [-8.015, 4.25, -8.153], [-5.855, -8.583, -8.2], [-9.895, -1.642, -8.606], [-7.642, -0.859, -8.206], [-4.218, -6.692, -8.27], [-6.072, -2.795, -8.182], [-3.917, -1.422, -8.171], [-6.102, 2.72, -8.066], [-6.02, -4.257, -6.02], [-6.02, 1.419, -6.02], [-2.007, -4.257, -6.02], [-2.007, 1.419, -6.02], [-10.033, -4.257, -6.02], [-4.013, 0.0, -6.02], [-8.027, -5.676, -6.02], [0.0, 0.0, -6.02], [-4.013, -5.676, -6.02], [-8.027, 0.0, -6.02], [-4.013, -1.419, -4.013], [-8.027, -7.095, -4.013], [-8.027, 4.257, -4.013], [-4.013, -7.095, -4.013], [-8.027, -1.419, -4.013], [-6.02, -8.514, -4.013], [-6.02, -2.838, -4.013], [-10.033, -2.838, -4.013], [-2.007, -2.838, -4.013], [-6.02, 2.838, -4.013], [-2.007, 1.419, -2.007], [-6.02, -4.257, -2.007], [-10.033, -4.257, -2.007], [-2.007, -4.257, -2.007], [-6.02, 1.419, -2.007], [-4.013, -5.676, -2.007], [-4.013, 0.0, -2.007], [-8.027, 0.0, -2.007], [0.0, 0.0, -2.007], [-8.027, -5.676, -2.007], [-4.013, -7.095, 0.0], [-4.013, -1.419, 0.0], [-8.027, -1.419, 0.0], [-8.027, 4.257, 0.0], [-8.027, -7.095, 0.0], [-2.007, -2.838, 0.0], [-6.02, -8.514, 0.0], [-6.02, 2.838, 0.0], [-10.033, -2.838, 0.0], [-6.02, -2.838, 0.0], [-2.007, -4.257, 2.007], [-2.007, 1.419, 2.007], [-6.02, 1.419, 2.007], [-10.033, -4.257, 2.007], [-6.02, -4.257, 2.007], [0.0, 0.0, 2.007], [-4.013, -5.676, 2.007], [-8.027, -5.676, 2.007], [-8.027, 0.0, 2.007], [-4.013, 0.0, 2.007], [-8.027, 4.257, 4.013], [-4.013, -7.095, 4.013], [-8.027, -7.095, 4.013], [-8.027, -1.419, 4.013], [-4.013, -1.419, 4.013], [-10.033, -2.838, 4.013], [-2.007, -2.838, 4.013], [-6.02, -2.838, 4.013], [-6.02, 2.838, 4.013], [-6.02, -8.514, 4.013], [-10.033, -4.257, 6.02], [-2.007, -4.257, 6.02], [-6.02, -4.257, 6.02], [-6.02, 1.419, 6.02], [-2.007, 1.419, 6.02], [-8.027, 0.0, 6.02], [0.0, 0.0, 6.02], [-4.013, 0.0, 6.02], [-8.027, -5.676, 6.02], [-4.013, -5.676, 6.02], [-1.956, -2.727, 7.887], [-4.064, -1.522, 7.907], [-7.921, 4.261, 7.992], [-6.127, -2.842, 8.032], [-8.017, -7.159, 8.028], [-10.051, -2.791, 8.047], [-5.982, 2.774, 8.055], [-8.068, -1.359, 8.079], [-4.031, -7.03, 8.15], [-5.986, -8.558, 8.139], [-1.95, -4.089, 9.839], [-4.022, -0.186, 9.874], [-11.862, -5.722, 10.008], [-1.977, 1.129, 10.042], [-8.117, -5.805, 10.063], [-6.227, -4.246, 10.057], [-9.987, -4.146, 10.093], [-4.036, -5.393, 10.11], [-5.921, 1.36, 10.099], [-8.063, 0.056, 10.146], [-1.635, -2.792, 11.908], [-7.556, 4.181, 11.984], [-3.766, -1.477, 11.986], [-5.002, -7.656, 12.368], [-6.259, -1.022, 12.45], [-8.134, -6.652, 12.497], [-10.116, -3.183, 12.497], [-6.961, -3.845, 12.505], [-5.236, 1.828, 12.517], [-8.968, -0.113, 12.569], [-1.962, 0.95, 12.565], [-3.991, -4.914, 12.604], [-1.034, -1.051, 14.113], [-6.065, 3.699, 14.115], [-5.008, -2.945, 14.122], [-7.087, -8.598, 14.134], [-4.034, -0.072, 14.15], [-6.044, -5.789, 14.152], [-2.984, -6.776, 14.161], [-8.052, -2.037, 14.164], [-2.009, -3.936, 14.18], [-4.027, -9.558, 14.186], [-9.018, -4.828, 14.206], [-7.039, 0.816, 14.216], [-5.039, -7.685, 14.878], [-8.051, 2.718, 14.891], [-3.018, -2.003, 14.891], [-11.067, -5.775, 14.898], [-6.029, -1.059, 14.904], [-2.035, 0.837, 14.923], [-4.017, -4.856, 14.933], [-7.021, -3.906, 14.942], [-5.049, 1.803, 14.94], [-8.058, -6.731, 14.952], [-10.043, -2.965, 14.971], [-9.045, -0.128, 14.972], [-7.566, 4.151, 15.86], [-4.53, -6.278, 15.871], [-5.549, -9.094, 15.871], [-6.519, -2.483, 15.879], [-2.536, -0.587, 15.877], [-3.521, -3.421, 15.885], [-5.534, 0.368, 15.901], [-4.543, 3.207, 15.905], [-10.558, -4.376, 15.916], [-7.534, -5.323, 15.916], [-8.552, 1.306, 15.92], [-9.548, -1.545, 15.932], [-4.533, -1.526, 16.613], [-5.522, -4.375, 16.622], [-6.532, -7.215, 16.623], [-1.524, -2.472, 16.622], [-0.537, 0.356, 16.626], [-3.549, -8.158, 16.634], [-7.533, -0.6, 16.634], [-6.547, 2.274, 16.63], [-3.526, 1.322, 16.632], [-9.566, -6.267, 16.636], [-8.532, -3.431, 16.65], [-2.544, -5.337, 16.654], [-7.549, 4.148, 18.443], [-4.533, 3.2, 18.448], [-5.54, -9.099, 18.449], [-8.547, 1.305, 18.438], [-5.537, 0.362, 18.438], [-2.531, -0.583, 18.441], [-9.551, -1.538, 18.448], [-6.534, -2.482, 18.443], [-3.533, -3.424, 18.44], [-10.558, -4.372, 18.446], [-7.54, -5.32, 18.446], [-4.539, -6.266, 18.448], [-1.526, -2.478, 19.158], [-6.542, 2.254, 19.159], [-3.533, 1.307, 19.163], [-2.529, -5.32, 19.16], [-7.544, -0.59, 19.158], [-4.534, -1.532, 19.157], [-3.533, -8.158, 19.167], [-8.546, -3.43, 19.166], [-5.537, -4.374, 19.161], [-0.526, 0.36, 19.164], [-9.553, -6.262, 19.165], [-6.544, -7.211, 19.168], [-8.045, 2.726, 20.189], [-5.038, 1.781, 20.193], [-2.027, 0.834, 20.197], [-9.048, -0.117, 20.191], [-6.039, -1.06, 20.19], [-3.028, -2.005, 20.192], [-10.052, -2.956, 20.2], [-7.042, -3.901, 20.197], [-4.032, -4.846, 20.192], [-11.056, -5.788, 20.198], [-8.047, -6.734, 20.2], [-5.037, -7.684, 20.2], [-1.02, -1.056, 20.911], [-6.04, 3.676, 20.916], [-7.044, -8.624, 20.918], [-2.024, -3.898, 20.905], [-7.042, 0.833, 20.906], [-4.032, -0.111, 20.909], [-3.026, -6.74, 20.912], [-8.044, -2.01, 20.911], [-5.036, -2.954, 20.909], [-4.03, -9.573, 20.917], [-9.05, -4.844, 20.917], [-6.041, -5.791, 20.916]]}, "structure_relaxed_in_r2scan": {"lattice_angstrom": [[-8.027, 5.676, 0.0], [-4.013, -11.351, 0.0], [0.17, 4.655, 37.712]], "species": ["Mo", "Mo", "Mo", "Mo", "Mo", "Mo", "Mo", "Mo", "Mo", "Mo", "Mo", "Mo", "B", "B", "B", "B", "B", "B", "B", "B", "B", "B", "B", "B", "B", "B", "B", "B", "B", "B", "B", "B", "B", "B", "B", "B", "Mo", "Mo", "Mo", "Mo", "Mo", "Mo", "Mo", "Mo", "Mo", "Mo", "Mo", "Mo", "Ge", "Ge", "Ge", "Ge", "Ge", "Ge", "Ge", "Ge", "Ge", "Ge", "Ge", "Ge", "Ge", "Ge", "Ge", "Ge", "Ge", "Ge", "Ge", "Ge", "Ge", "Ge", "Ge", "Ge", "Ge", "Ge", "Ge", "Ge", "Ge", "Ge", "Ge", "Ge", "Ge", "Ge", "Ge", "Ge", "Ge", "Ge", "Ge", "Ge", "Ge", "Ge", "Ge", "Ge", "Ge", "Ge", "Ge", "Ge", "Ge", "Ge", "Ge", "Ge", "Ge", "Ge", "Ge", "Ge", "Ge", "Ge", "Ge", "Ge", "Ge", "Ge", "Ge", "Ge", "Ge", "Ge", "Ge", "Ge", "Ge", "Ge", "Ge", "Ge", "Ge", "Ge", "Ge", "Ge", "Ge", "Ge", "Ge", "Ge", "Ge", "Ge", "Ge", "Ge", "Ge", "Ge", "Ge", "Ge", "Ge", "Ge", "Ge", "Ge", "Ge", "Ge", "Ge", "Ge", "Ge", "Ge", "Ge", "Ge", "Ge", "Ge", "Ge", "Ge", "Ge", "Ge", "Ge", "Ge", "Ge", "Ge", "Ge", "Ge", "Ge", "Ge", "Ge", "Ge", "Ge", "Ge", "Ge", "Ge", "Ge", "Ge", "Ge", "Ge", "Ge", "Ge", "Mo", "Mo", "Mo", "Mo", "Mo", "Mo", "Mo", "Mo", "Mo", "Mo", "Mo", "Mo", "B", "B", "B", "B", "B", "B", "B", "B", "B", "B", "B", "B", "B", "B", "B", "B", "B", "B", "B", "B", "B", "B", "B", "B", "Mo", "Mo", "Mo", "Mo", "Mo", "Mo", "Mo", "Mo", "Mo", "Mo", "Mo", "Mo", "Mo", "Mo", "Mo", "Mo", "Mo", "Mo", "Mo", "Mo", "Mo", "Mo", "Mo", "Mo", "B", "B", "B", "B", "B", "B", "B", "B", "B", "B", "B", "B", "B", "B", "B", "B", "B", "B", "B", "B", "B", "B", "B", "B", "Mo", "Mo", "Mo", "Mo", "Mo", "Mo", "Mo", "Mo", "Mo", "Mo", "Mo", "Mo"], "cartesian_positions_angstrom": [[-1.175, -1.002, -14.999], [-4.191, -9.52, -15.021], [-7.209, -8.575, -15.004], [-5.188, -2.897, -15.03], [-2.175, -3.839, -15.004], [-4.183, -0.048, -14.988], [-9.207, -4.801, -15.022], [-3.178, -6.676, -15.026], [-6.185, -5.738, -15.023], [-6.182, 3.717, -15.003], [-8.197, -1.944, -15.036], [-7.194, 0.906, -14.999], [-11.217, -5.74, -14.289], [-3.179, -1.939, -14.256], [-2.196, 0.883, -14.251], [-8.198, 2.778, -14.238], [-10.213, -2.894, -14.302], [-5.189, -7.632, -14.291], [-7.191, -3.837, -14.31], [-4.167, -4.781, -14.284], [-9.193, -0.041, -14.262], [-6.194, -0.993, -14.277], [-8.204, -6.698, -14.269], [-5.203, 1.833, -14.218], [-7.695, 4.196, -13.291], [-10.724, -4.312, -13.328], [-5.701, -9.055, -13.301], [-3.674, -3.353, -13.284], [-9.704, -1.472, -13.34], [-2.67, -0.537, -13.242], [-4.665, -6.21, -13.325], [-7.691, -5.272, -13.347], [-6.692, -2.42, -13.321], [-8.683, 1.367, -13.241], [-8.705, -8.113, -13.253], [-5.713, 0.429, -13.24], [-1.678, -2.435, -12.527], [-4.69, -10.907, -12.531], [-4.708, -1.471, -12.565], [-8.711, -3.373, -12.601], [-3.692, -8.094, -12.55], [-6.661, -7.166, -12.54], [-7.7, -0.561, -12.563], [-9.725, -6.186, -12.543], [-3.686, 1.345, -12.479], [-2.659, -5.251, -12.511], [-5.675, -4.336, -12.571], [-6.704, 2.333, -12.48], [-7.994, 4.27, -10.783], [-10.79, -4.338, -10.888], [-6.633, -2.39, -10.89], [-5.834, -9.28, -10.726], [-8.769, -8.122, -10.866], [-9.657, -1.422, -11.022], [-3.804, -3.178, -10.833], [-7.674, -5.294, -11.066], [-4.683, -6.163, -10.842], [-9.495, 1.68, -10.302], [-4.46, -0.079, -10.282], [-6.779, 0.887, -9.857], [-9.889, -4.029, -8.497], [-1.994, -2.829, -8.065], [-7.661, -4.936, -8.759], [-8.0, -7.289, -8.01], [-7.965, 4.234, -8.143], [-5.874, -8.578, -8.202], [-9.901, -1.662, -8.669], [-7.656, -0.891, -8.192], [-4.214, -6.716, -8.296], [-6.118, -2.843, -8.159], [-3.999, -1.364, -8.149], [-6.089, 2.672, -8.097], [-6.02, -4.257, -6.02], [-6.02, 1.419, -6.02], [-2.007, -4.257, -6.02], [-2.007, 1.419, -6.02], [-10.033, -4.257, -6.02], [-4.013, 0.0, -6.02], [-8.027, -5.676, -6.02], [0.0, 0.0, -6.02], [-4.013, -5.676, -6.02], [-8.027, 0.0, -6.02], [-4.013, -1.419, -4.013], [-8.027, -7.095, -4.013], [-8.027, 4.257, -4.013], [-4.013, -7.095, -4.013], [-8.027, -1.419, -4.013], [-6.02, -8.514, -4.013], [-6.02, -2.838, -4.013], [-10.033, -2.838, -4.013], [-2.007, -2.838, -4.013], [-6.02, 2.838, -4.013], [-2.007, 1.419, -2.007], [-6.02, -4.257, -2.007], [-10.033, -4.257, -2.007], [-2.007, -4.257, -2.007], [-6.02, 1.419, -2.007], [-4.013, -5.676, -2.007], [-4.013, 0.0, -2.007], [-8.027, 0.0, -2.007], [0.0, 0.0, -2.007], [-8.027, -5.676, -2.007], [-4.013, -7.095, 0.0], [-4.013, -1.419, 0.0], [-8.027, -1.419, 0.0], [-8.027, 4.257, 0.0], [-8.027, -7.095, 0.0], [-2.007, -2.838, 0.0], [-6.02, -8.514, 0.0], [-6.02, 2.838, 0.0], [-10.033, -2.838, 0.0], [-6.02, -2.838, 0.0], [-2.007, -4.257, 2.007], [-2.007, 1.419, 2.007], [-6.02, 1.419, 2.007], [-10.033, -4.257, 2.007], [-6.02, -4.257, 2.007], [0.0, 0.0, 2.007], [-4.013, -5.676, 2.007], [-8.027, -5.676, 2.007], [-8.027, 0.0, 2.007], [-4.013, 0.0, 2.007], [-8.027, 4.257, 4.013], [-4.013, -7.095, 4.013], [-8.027, -7.095, 4.013], [-8.027, -1.419, 4.013], [-4.013, -1.419, 4.013], [-10.033, -2.838, 4.013], [-2.007, -2.838, 4.013], [-6.02, -2.838, 4.013], [-6.02, 2.838, 4.013], [-6.02, -8.514, 4.013], [-10.033, -4.257, 6.02], [-2.007, -4.257, 6.02], [-6.02, -4.257, 6.02], [-6.02, 1.419, 6.02], [-2.007, 1.419, 6.02], [-8.027, 0.0, 6.02], [0.0, 0.0, 6.02], [-4.013, 0.0, 6.02], [-8.027, -5.676, 6.02], [-4.013, -5.676, 6.02], [-1.957, -2.717, 7.875], [-4.064, -1.523, 7.899], [-7.934, 4.28, 7.998], [-6.124, -2.839, 8.028], [-8.027, -7.155, 8.013], [-10.054, -2.786, 8.04], [-5.995, 2.799, 8.028], [-8.068, -1.372, 8.048], [-4.039, -7.035, 8.14], [-5.997, -8.549, 8.13], [-1.96, -4.096, 9.808], [-4.037, -0.169, 9.852], [-11.872, -5.713, 10.026], [-1.982, 1.15, 10.03], [-8.142, -5.81, 10.049], [-6.262, -4.265, 10.038], [-9.996, -4.142, 10.079], [-4.066, -5.373, 10.078], [-5.941, 1.365, 10.045], [-8.078, 0.062, 10.08], [-1.67, -2.802, 11.872], [-7.546, 4.117, 11.943], [-3.763, -1.453, 11.943], [-4.979, -7.628, 12.28], [-6.381, -1.098, 12.254], [-8.115, -6.689, 12.447], [-10.16, -3.198, 12.451], [-6.932, -3.834, 12.485], [-5.339, 1.761, 12.469], [-8.908, -0.107, 12.537], [-1.94, 0.967, 12.529], [-3.974, -4.941, 12.561], [-1.024, -1.067, 14.113], [-6.058, 3.68, 14.106], [-4.966, -2.972, 14.129], [-7.068, -8.602, 14.146], [-4.008, -0.094, 14.138], [-6.023, -5.808, 14.153], [-2.958, -6.788, 14.16], [-8.019, -2.061, 14.169], [-1.996, -3.963, 14.164], [-4.004, -9.559, 14.182], [-9.011, -4.844, 14.189], [-7.034, 0.78, 14.209], [-5.021, -7.702, 14.889], [-8.03, 2.699, 14.867], [-2.992, -2.016, 14.862], [-11.058, -5.788, 14.867], [-5.998, -1.078, 14.897], [-2.01, 0.824, 14.92], [-3.999, -4.867, 14.934], [-7.002, -3.929, 14.938], [-5.026, 1.785, 14.929], [-8.051, -6.743, 14.934], [-10.021, -2.985, 14.961], [-9.025, -0.15, 14.969], [-7.549, 4.133, 15.834], [-4.507, -6.289, 15.877], [-5.532, -9.111, 15.885], [-6.497, -2.501, 15.876], [-2.519, -0.598, 15.871], [-3.5, -3.439, 15.881], [-5.516, 0.346, 15.894], [-4.524, 3.187, 15.915], [-10.542, -4.397, 15.906], [-7.523, -5.335, 15.92], [-8.534, 1.289, 15.909], [-9.526, -1.563, 15.941], [-4.507, -1.544, 16.609], [-5.511, -4.394, 16.629], [-6.518, -7.228, 16.625], [-1.506, -2.494, 16.609], [-0.513, 0.336, 16.626], [-3.525, -8.171, 16.636], [-7.511, -0.616, 16.641], [-6.526, 2.249, 16.623], [-3.511, 1.295, 16.639], [-9.556, -6.283, 16.626], [-8.513, -3.447, 16.658], [-2.519, -5.347, 16.658], [-7.529, 4.132, 18.415], [-4.518, 3.182, 18.423], [-5.523, -9.121, 18.425], [-8.534, 1.292, 18.417], [-5.515, 0.344, 18.417], [-2.516, -0.601, 18.426], [-9.533, -1.552, 18.428], [-6.521, -2.5, 18.422], [-3.513, -3.441, 18.424], [-10.542, -4.385, 18.427], [-7.526, -5.338, 18.433], [-4.522, -6.283, 18.428], [-1.51, -2.492, 19.151], [-6.524, 2.239, 19.148], [-3.517, 1.29, 19.161], [-2.513, -5.335, 19.162], [-7.528, -0.605, 19.153], [-4.52, -1.549, 19.156], [-3.516, -8.174, 19.164], [-8.528, -3.447, 19.164], [-5.519, -4.391, 19.158], [-0.507, 0.344, 19.156], [-9.535, -6.276, 19.16], [-6.525, -7.228, 19.166], [-8.031, 2.711, 20.164], [-5.022, 1.766, 20.174], [-2.011, 0.817, 20.178], [-9.033, -0.132, 20.173], [-6.022, -1.075, 20.168], [-3.012, -2.023, 20.17], [-10.037, -2.972, 20.178], [-7.025, -3.918, 20.18], [-4.016, -4.862, 20.175], [-11.04, -5.801, 20.173], [-8.03, -6.753, 20.18], [-5.02, -7.7, 20.181], [-1.008, -1.073, 20.908], [-6.03, 3.656, 20.907], [-7.028, -8.642, 20.914], [-2.008, -3.916, 20.904], [-7.027, 0.821, 20.896], [-4.013, -0.127, 20.909], [-3.011, -6.758, 20.908], [-8.028, -2.025, 20.905], [-5.022, -2.971, 20.906], [-4.02, -9.59, 20.916], [-9.03, -4.86, 20.916], [-6.025, -5.809, 20.914]]}}, {"contact_face": "(001)", "contact_strains_percent": [5.2, -0.8], "area_angstrom2": 91.1, "formula": "B72Ge101Mo72", "electron_barrier_eV": 0.53, "hole_barrier_eV": 0.12, "interface_energy_J_per_m2": 1.72, "depth_of_the_deepest_atom_whose_bonding_differs_from_the_bulks_angstrom": 3.8, "k_mesh": [4, 2, 1], "largest_force_eV_per_angstrom": 0.079, "relaxation_settled": true, "thickest_mixed_layer_angstrom": 0.0, "contact_atoms": 144, "contact_atoms_over_3.6_angstrom_from_the_semiconductors": 102, "structure_from_the_learned_potential": {"lattice_angstrom": [[4.013, 5.676, 0.0], [-12.04, 5.676, 0.0], [-4.196, 3.774, 41.76]], "species": ["Mo", "Mo", "Mo", "Mo", "Mo", "Mo", "Mo", "Mo", "Mo", "B", "B", "B", "B", "B", "B", "B", "B", "B", "B", "B", "B", "B", "B", "B", "B", "B", "B", "Mo", "Mo", "Mo", "Mo", "Mo", "Mo", "Mo", "Mo", "Mo", "Ge", "Ge", "Ge", "Ge", "Ge", "Ge", "Ge", "Ge", "Ge", "Ge", "Ge", "Ge", "Ge", "Ge", "Ge", "Ge", "Ge", "Ge", "Ge", "Ge", "Ge", "Ge", "Ge", "Ge", "Ge", "Ge", "Ge", "Ge", "Ge", "Ge", "Ge", "Ge", "Ge", "Ge", "Ge", "Ge", "Ge", "Ge", "Ge", "Ge", "Ge", "Ge", "Ge", "Ge", "Ge", "Ge", "Ge", "Ge", "Ge", "Ge", "Ge", "Ge", "Ge", "Ge", "Ge", "Ge", "Ge", "Ge", "Ge", "Ge", "Ge", "Ge", "Ge", "Ge", "Ge", "Ge", "Ge", "Ge", "Ge", "Ge", "Ge", "Ge", "Ge", "Ge", "Ge", "Ge", "Ge", "Ge", "Ge", "Ge", "Ge", "Ge", "Ge", "Ge", "Ge", "Ge", "Ge", "Ge", "Ge", "Ge", "Ge", "Ge", "Ge", "Ge", "Ge", "Ge", "Ge", "Ge", "Ge", "Ge", "Ge", "Mo", "Mo", "Mo", "Mo", "Mo", "Mo", "Mo", "Mo", "Mo", "B", "B", "B", "B", "B", "B", "B", "B", "B", "B", "B", "B", "B", "B", "B", "B", "B", "B", "Mo", "Mo", "Mo", "Mo", "Mo", "Mo", "Mo", "Mo", "Mo", "Mo", "Mo", "Mo", "Mo", "Mo", "Mo", "Mo", "Mo", "Mo", "B", "B", "B", "B", "B", "B", "B", "B", "B", "B", "B", "B", "B", "B", "B", "B", "B", "B", "Mo", "Mo", "Mo", "Mo", "Mo", "Mo", "Mo", "Mo", "Mo", "Mo", "Mo", "Mo", "Mo", "Mo", "Mo", "Mo", "Mo", "Mo", "B", "B", "B", "B", "B", "B", "B", "B", "B", "B", "B", "B", "B", "B", "B", "B", "B", "B", "Mo", "Mo", "Mo", "Mo", "Mo", "Mo", "Mo", "Mo", "Mo"], "cartesian_positions_angstrom": [[-10.215, 5.586, -16.666], [-3.494, 7.419, -16.655], [2.752, 6.184, -16.652], [-0.829, 3.665, -16.65], [-0.403, 6.831, -16.645], [-7.083, 4.919, -16.634], [-9.734, 8.725, -16.634], [-6.631, 8.098, -16.632], [-3.976, 4.277, -16.618], [-2.182, 5.535, -15.943], [0.514, 1.792, -15.949], [-8.407, 6.849, -15.927], [-2.619, 2.41, -15.931], [0.956, 4.923, -15.93], [-4.852, 9.347, -15.903], [-5.313, 6.175, -15.909], [-5.76, 3.004, -15.889], [-7.959, 9.989, -15.896], [-0.618, 5.246, -15.002], [-1.048, 2.086, -14.999], [-9.966, 7.16, -14.987], [-3.761, 5.853, -14.98], [-3.321, 8.999, -14.959], [-6.387, 9.692, -14.953], [-4.193, 2.709, -14.924], [-6.868, 6.512, -14.927], [2.507, 4.615, -14.916], [-8.662, 5.307, -14.256], [1.154, 6.52, -14.274], [-5.069, 7.737, -14.237], [-11.743, 5.914, -14.216], [-5.544, 4.557, -14.212], [0.684, 3.343, -14.22], [-1.97, 7.064, -14.196], [-2.374, 3.982, -14.2], [-8.174, 8.455, -14.178], [-3.851, 5.815, -12.682], [-9.909, 7.256, -12.676], [-0.434, 5.157, -12.66], [-1.064, 1.966, -12.661], [-3.9, 2.688, -12.589], [-7.763, 10.14, -12.114], [-8.016, 4.429, -11.999], [-6.028, 8.43, -11.98], [-2.257, 8.374, -11.968], [-1.95, 1.479, -10.229], [-0.031, 5.736, -10.194], [-10.079, 7.014, -10.128], [-3.994, 5.752, -10.096], [-6.041, 7.091, -9.942], [-8.081, 11.265, -9.96], [-8.037, 5.679, -9.908], [-2.013, 7.156, -9.859], [0.004, 4.306, -8.121], [-1.971, 2.82, -8.106], [1.966, 2.808, -8.098], [-3.962, 4.275, -8.086], [-6.027, 8.52, -7.982], [-8.059, 9.879, -7.98], [-8.033, 4.239, -7.966], [-5.988, 2.912, -7.937], [-6.02, 7.095, -6.02], [-2.007, 7.095, -6.02], [-10.033, 7.095, -6.02], [-2.007, 1.419, -6.02], [-8.027, 5.676, -6.02], [-4.013, 5.676, -6.02], [0.0, 0.0, -6.02], [0.0, 5.676, -6.02], [-8.027, 4.257, -4.013], [-4.013, 4.257, -4.013], [-8.027, 9.932, -4.013], [0.0, 4.257, -4.013], [-6.02, 8.514, -4.013], [-6.02, 2.838, -4.013], [2.007, 2.838, -4.013], [-2.007, 2.838, -4.013], [-6.02, 7.095, -2.007], [-2.007, 7.095, -2.007], [-10.033, 7.095, -2.007], [-2.007, 1.419, -2.007], [-8.027, 5.676, -2.007], [-4.013, 5.676, -2.007], [0.0, 0.0, -2.007], [0.0, 5.676, -2.007], [-8.027, 4.257, 0.0], [-4.013, 4.257, 0.0], [-8.027, 9.932, 0.0], [0.0, 4.257, 0.0], [-6.02, 8.514, 0.0], [-6.02, 2.838, 0.0], [2.007, 2.838, 0.0], [-2.007, 2.838, 0.0], [-6.02, 7.095, 2.007], [-2.007, 7.095, 2.007], [-10.033, 7.095, 2.007], [-2.007, 1.419, 2.007], [-8.027, 5.676, 2.007], [-4.013, 5.676, 2.007], [0.0, 0.0, 2.007], [0.0, 5.676, 2.007], [-8.027, 4.257, 4.013], [-4.013, 4.257, 4.013], [-8.027, 9.932, 4.013], [0.0, 4.257, 4.013], [-6.02, 8.514, 4.013], [-6.02, 2.838, 4.013], [2.007, 2.838, 4.013], [-2.007, 2.838, 4.013], [-6.02, 7.095, 6.02], [-2.007, 7.095, 6.02], [-10.033, 7.095, 6.02], [-2.007, 1.419, 6.02], [-8.027, 5.676, 6.02], [-4.013, 5.676, 6.02], [0.0, 0.0, 6.02], [0.0, 5.676, 6.02], [-5.938, 8.707, 7.885], [-0.025, 4.136, 7.984], [-8.065, 9.908, 7.995], [-1.987, 8.526, 8.057], [-3.952, 4.235, 8.063], [-2.02, 2.686, 8.111], [-10.015, 8.417, 8.214], [-7.898, 4.475, 8.246], [-6.403, 6.6, 9.039], [-0.235, 5.453, 10.065], [-4.14, 5.952, 9.972], [-2.018, 7.208, 10.22], [1.845, 6.832, 10.194], [3.774, 5.26, 10.262], [-9.865, 5.288, 10.887], [-9.704, 8.308, 10.95], [-6.568, 7.814, 11.136], [-7.101, 4.456, 11.078], [-3.926, 3.746, 11.12], [-0.71, 3.221, 11.095], [-5.283, 5.821, 12.555], [-2.115, 5.244, 12.558], [1.003, 4.652, 12.566], [0.582, 1.45, 12.57], [-7.949, 9.637, 12.543], [-8.388, 6.5, 12.624], [-1.717, 8.353, 12.589], [-4.845, 9.046, 12.633], [-2.544, 2.091, 12.617], [-3.498, 7.11, 13.289], [-0.339, 6.507, 13.275], [-10.176, 5.23, 13.294], [2.783, 5.874, 13.298], [-9.724, 8.408, 13.326], [-0.775, 3.365, 13.324], [-3.917, 3.966, 13.335], [-6.606, 7.742, 13.375], [-7.036, 4.587, 13.364], [-0.565, 4.944, 14.245], [-3.694, 5.552, 14.249], [2.556, 4.303, 14.26], [-9.951, 6.818, 14.285], [-6.39, 9.333, 14.298], [-0.995, 1.765, 14.288], [-3.253, 8.686, 14.303], [-6.819, 6.168, 14.317], [-4.142, 2.39, 14.294], [0.769, 3.056, 14.986], [-1.914, 6.796, 14.993], [-7.698, 11.205, 14.994], [-8.616, 4.92, 15.012], [-5.037, 7.417, 15.006], [-2.347, 3.691, 14.992], [1.218, 6.179, 14.999], [-8.173, 8.081, 15.02], [-5.468, 4.295, 15.011], [-3.248, 8.699, 16.769], [-3.69, 5.552, 16.768], [-4.136, 2.396, 16.763], [-6.372, 9.333, 16.776], [-6.823, 6.179, 16.777], [2.549, 4.294, 16.77], [-9.942, 6.812, 16.771], [-0.57, 4.928, 16.764], [-1.016, 1.769, 16.762], [-5.034, 7.439, 17.463], [-5.477, 4.286, 17.461], [-1.907, 6.813, 17.461], [-8.158, 8.072, 17.467], [-8.603, 4.916, 17.467], [0.764, 3.03, 17.458], [-7.71, 11.226, 17.462], [-2.353, 3.658, 17.456], [1.214, 6.185, 17.462], [-3.469, 7.126, 18.484], [-3.914, 3.973, 18.48], [-0.346, 6.499, 18.483], [-6.594, 7.755, 18.489], [-7.039, 4.601, 18.486], [-9.716, 8.389, 18.485], [-10.162, 5.234, 18.488], [-0.793, 3.345, 18.479], [2.773, 5.869, 18.483], [-4.81, 9.018, 19.177], [-5.252, 5.865, 19.175], [-1.684, 8.39, 19.174], [-7.933, 9.652, 19.177], [-8.381, 6.497, 19.178], [0.99, 4.608, 19.173], [0.541, 1.454, 19.175], [-2.129, 5.238, 19.172], [-2.575, 2.086, 19.172], [-3.466, 7.128, 20.94], [-3.912, 3.974, 20.941], [-0.343, 6.498, 20.943], [-6.594, 7.755, 20.943], [-7.037, 4.604, 20.943], [-9.715, 8.387, 20.947], [-10.162, 5.234, 20.945], [-0.791, 3.343, 20.944], [2.773, 5.865, 20.946], [-4.809, 9.015, 21.634], [-5.255, 5.866, 21.631], [-1.684, 8.388, 21.632], [-7.935, 9.645, 21.638], [-8.38, 6.493, 21.637], [0.99, 4.603, 21.637], [0.54, 1.449, 21.638], [-2.127, 5.236, 21.631], [-2.575, 2.082, 21.635], [-5.031, 7.441, 22.652], [-5.474, 4.29, 22.653], [-1.904, 6.812, 22.656], [-8.156, 8.068, 22.662], [-8.601, 4.914, 22.656], [0.765, 3.025, 22.66], [-7.709, 11.219, 22.658], [-2.351, 3.661, 22.651], [1.215, 6.18, 22.659], [-3.242, 8.704, 23.346], [-3.689, 5.556, 23.341], [-4.134, 2.4, 23.35], [-6.372, 9.326, 23.347], [-6.816, 6.178, 23.348], [2.544, 4.287, 23.357], [-9.941, 6.808, 23.354], [-0.566, 4.92, 23.351], [-1.017, 1.767, 23.356]]}, "structure_relaxed_in_r2scan": {"lattice_angstrom": [[4.013, 5.676, 0.0], [-12.04, 5.676, 0.0], [-5.152, 3.67, 41.698]], "species": ["Mo", "Mo", "Mo", "Mo", "Mo", "Mo", "Mo", "Mo", "Mo", "B", "B", "B", "B", "B", "B", "B", "B", "B", "B", "B", "B", "B", "B", "B", "B", "B", "B", "Mo", "Mo", "Mo", "Mo", "Mo", "Mo", "Mo", "Mo", "Mo", "Ge", "Ge", "Ge", "Ge", "Ge", "Ge", "Ge", "Ge", "Ge", "Ge", "Ge", "Ge", "Ge", "Ge", "Ge", "Ge", "Ge", "Ge", "Ge", "Ge", "Ge", "Ge", "Ge", "Ge", "Ge", "Ge", "Ge", "Ge", "Ge", "Ge", "Ge", "Ge", "Ge", "Ge", "Ge", "Ge", "Ge", "Ge", "Ge", "Ge", "Ge", "Ge", "Ge", "Ge", "Ge", "Ge", "Ge", "Ge", "Ge", "Ge", "Ge", "Ge", "Ge", "Ge", "Ge", "Ge", "Ge", "Ge", "Ge", "Ge", "Ge", "Ge", "Ge", "Ge", "Ge", "Ge", "Ge", "Ge", "Ge", "Ge", "Ge", "Ge", "Ge", "Ge", "Ge", "Ge", "Ge", "Ge", "Ge", "Ge", "Ge", "Ge", "Ge", "Ge", "Ge", "Ge", "Ge", "Ge", "Ge", "Ge", "Ge", "Ge", "Ge", "Ge", "Ge", "Ge", "Ge", "Ge", "Ge", "Ge", "Ge", "Mo", "Mo", "Mo", "Mo", "Mo", "Mo", "Mo", "Mo", "Mo", "B", "B", "B", "B", "B", "B", "B", "B", "B", "B", "B", "B", "B", "B", "B", "B", "B", "B", "Mo", "Mo", "Mo", "Mo", "Mo", "Mo", "Mo", "Mo", "Mo", "Mo", "Mo", "Mo", "Mo", "Mo", "Mo", "Mo", "Mo", "Mo", "B", "B", "B", "B", "B", "B", "B", "B", "B", "B", "B", "B", "B", "B", "B", "B", "B", "B", "Mo", "Mo", "Mo", "Mo", "Mo", "Mo", "Mo", "Mo", "Mo", "Mo", "Mo", "Mo", "Mo", "Mo", "Mo", "Mo", "Mo", "Mo", "B", "B", "B", "B", "B", "B", "B", "B", "B", "B", "B", "B", "B", "B", "B", "B", "B", "B", "Mo", "Mo", "Mo", "Mo", "Mo", "Mo", "Mo", "Mo", "Mo"], "cartesian_positions_angstrom": [[-9.938, 5.664, -16.627], [-3.248, 7.525, -16.614], [2.994, 6.28, -16.593], [-0.577, 3.758, -16.596], [-0.133, 6.918, -16.593], [-6.819, 5.03, -16.592], [-9.487, 8.82, -16.611], [-6.363, 8.185, -16.568], [-3.689, 4.37, -16.579], [-1.921, 5.633, -15.896], [0.774, 1.882, -15.911], [-8.141, 6.944, -15.897], [-2.362, 2.498, -15.848], [1.212, 5.027, -15.871], [-4.59, 9.441, -15.856], [-5.044, 6.273, -15.84], [-5.49, 3.102, -15.851], [-7.708, 10.08, -15.853], [-0.371, 5.348, -14.923], [-0.775, 2.166, -14.911], [-9.696, 7.241, -14.957], [-3.5, 5.955, -14.932], [-3.055, 9.102, -14.904], [-6.136, 9.781, -14.882], [-3.933, 2.794, -14.857], [-6.584, 6.599, -14.854], [2.765, 4.712, -14.863], [-8.373, 5.387, -14.245], [1.398, 6.616, -14.176], [-4.799, 7.87, -14.14], [-11.466, 5.977, -14.199], [-5.295, 4.645, -14.18], [0.992, 3.443, -14.193], [-1.736, 7.182, -14.175], [-2.122, 4.059, -14.126], [-7.946, 8.542, -14.153], [-3.609, 5.882, -12.624], [-9.626, 7.262, -12.601], [-0.191, 5.234, -12.565], [-0.672, 2.102, -12.581], [-3.227, 2.772, -12.132], [-7.622, 10.245, -12.063], [-7.89, 4.29, -12.029], [-6.044, 8.426, -11.942], [-1.799, 8.558, -11.975], [-2.053, 1.514, -10.116], [-0.044, 5.706, -10.084], [-10.037, 6.974, -10.099], [-3.928, 5.87, -10.085], [-6.088, 7.029, -9.974], [-8.127, 11.326, -9.961], [-8.055, 5.549, -9.92], [-1.928, 7.254, -9.886], [0.005, 4.252, -8.072], [-2.005, 2.841, -8.041], [2.003, 2.804, -8.09], [-3.943, 4.334, -8.092], [-6.036, 8.482, -8.005], [-8.038, 9.896, -7.993], [-8.032, 4.195, -7.939], [-5.952, 2.94, -7.922], [-6.02, 7.095, -6.02], [-2.007, 7.095, -6.02], [-10.033, 7.095, -6.02], [-2.007, 1.419, -6.02], [-8.027, 5.676, -6.02], [-4.013, 5.676, -6.02], [0.0, 0.0, -6.02], [0.0, 5.676, -6.02], [-8.027, 4.257, -4.013], [-4.013, 4.257, -4.013], [-8.027, 9.932, -4.013], [0.0, 4.257, -4.013], [-6.02, 8.514, -4.013], [-6.02, 2.838, -4.013], [2.007, 2.838, -4.013], [-2.007, 2.838, -4.013], [-6.02, 7.095, -2.007], [-2.007, 7.095, -2.007], [-10.033, 7.095, -2.007], [-2.007, 1.419, -2.007], [-8.027, 5.676, -2.007], [-4.013, 5.676, -2.007], [0.0, 0.0, -2.007], [0.0, 5.676, -2.007], [-8.027, 4.257, 0.0], [-4.013, 4.257, 0.0], [-8.027, 9.932, 0.0], [0.0, 4.257, 0.0], [-6.02, 8.514, 0.0], [-6.02, 2.838, 0.0], [2.007, 2.838, 0.0], [-2.007, 2.838, 0.0], [-6.02, 7.095, 2.007], [-2.007, 7.095, 2.007], [-10.033, 7.095, 2.007], [-2.007, 1.419, 2.007], [-8.027, 5.676, 2.007], [-4.013, 5.676, 2.007], [0.0, 0.0, 2.007], [0.0, 5.676, 2.007], [-8.027, 4.257, 4.013], [-4.013, 4.257, 4.013], [-8.027, 9.932, 4.013], [0.0, 4.257, 4.013], [-6.02, 8.514, 4.013], [-6.02, 2.838, 4.013], [2.007, 2.838, 4.013], [-2.007, 2.838, 4.013], [-6.02, 7.095, 6.02], [-2.007, 7.095, 6.02], [-10.033, 7.095, 6.02], [-2.007, 1.419, 6.02], [-8.027, 5.676, 6.02], [-4.013, 5.676, 6.02], [0.0, 0.0, 6.02], [0.0, 5.676, 6.02], [-5.859, 8.64, 7.976], [0.056, 4.299, 8.08], [-8.029, 9.854, 8.021], [-2.021, 8.48, 8.058], [-4.004, 4.213, 8.004], [-1.948, 2.863, 7.997], [-10.034, 8.393, 8.095], [-7.833, 4.485, 8.233], [-6.437, 6.586, 9.229], [-0.1, 5.704, 10.199], [-4.166, 5.802, 9.935], [-2.12, 7.2, 10.226], [2.008, 7.028, 9.958], [3.787, 5.301, 10.225], [-10.072, 6.529, 10.013], [-10.44, 8.718, 11.066], [-7.189, 7.965, 11.08], [-7.955, 4.442, 10.973], [-4.588, 3.676, 11.082], [-1.568, 3.536, 11.069], [-5.975, 5.818, 12.431], [-2.849, 5.258, 12.581], [0.276, 4.641, 12.599], [-0.134, 1.428, 12.535], [-8.579, 9.697, 12.552], [-9.075, 6.522, 12.535], [-2.402, 8.318, 12.597], [-5.491, 9.026, 12.669], [-3.257, 2.006, 12.591], [-4.194, 7.114, 13.236], [-1.056, 6.482, 13.274], [-10.823, 5.24, 13.25], [2.084, 5.863, 13.252], [-10.396, 8.409, 13.312], [-1.484, 3.325, 13.316], [-4.611, 3.944, 13.308], [-7.299, 7.751, 13.326], [-7.701, 4.589, 13.309], [-1.275, 4.915, 14.277], [-4.402, 5.545, 14.204], [1.859, 4.295, 14.265], [-10.622, 6.811, 14.219], [-7.074, 9.336, 14.293], [-1.698, 1.741, 14.244], [-3.924, 8.682, 14.301], [-7.502, 6.165, 14.229], [-4.843, 2.371, 14.268], [0.078, 2.994, 14.99], [-2.618, 6.79, 14.99], [-8.388, 11.236, 14.963], [-9.282, 4.941, 14.983], [-5.733, 7.391, 14.972], [-3.047, 3.635, 14.976], [0.512, 6.178, 14.99], [-8.854, 8.044, 14.994], [-6.153, 4.312, 14.982], [-3.944, 8.691, 16.748], [-4.376, 5.532, 16.744], [-4.845, 2.391, 16.744], [-7.064, 9.327, 16.744], [-7.512, 6.171, 16.745], [1.863, 4.279, 16.742], [-10.63, 6.799, 16.744], [-1.267, 4.906, 16.746], [-1.713, 1.757, 16.746], [-5.724, 7.43, 17.436], [-6.174, 4.279, 17.442], [-2.604, 6.801, 17.443], [-8.846, 8.065, 17.445], [-9.292, 4.905, 17.44], [0.073, 3.019, 17.44], [-8.401, 11.214, 17.435], [-3.05, 3.644, 17.441], [0.516, 6.17, 17.442], [-4.167, 7.115, 18.465], [-4.612, 3.959, 18.465], [-1.042, 6.484, 18.465], [-7.287, 7.748, 18.463], [-7.734, 4.593, 18.464], [-10.407, 8.38, 18.464], [-10.855, 5.225, 18.464], [-1.489, 3.332, 18.468], [2.078, 5.854, 18.464], [-5.51, 9.01, 19.148], [-5.946, 5.855, 19.144], [-2.383, 8.374, 19.151], [-8.618, 9.639, 19.15], [-9.074, 6.486, 19.147], [0.294, 4.596, 19.149], [-0.153, 1.438, 19.147], [-2.829, 5.225, 19.147], [-3.272, 2.069, 19.148], [-4.166, 7.122, 20.933], [-4.615, 3.962, 20.934], [-1.041, 6.488, 20.935], [-7.29, 7.744, 20.937], [-7.735, 4.597, 20.94], [-10.406, 8.373, 20.938], [-10.855, 5.224, 20.938], [-1.488, 3.33, 20.936], [2.077, 5.853, 20.939], [-5.506, 9.008, 21.618], [-5.949, 5.856, 21.617], [-2.385, 8.385, 21.619], [-8.625, 9.634, 21.618], [-9.072, 6.482, 21.624], [0.297, 4.593, 21.62], [-0.151, 1.439, 21.622], [-2.825, 5.227, 21.616], [-3.273, 2.071, 21.619], [-5.73, 7.433, 22.644], [-6.173, 4.281, 22.65], [-2.603, 6.805, 22.64], [-8.85, 8.054, 22.654], [-9.296, 4.907, 22.65], [0.075, 3.013, 22.645], [-8.403, 11.21, 22.642], [-3.05, 3.654, 22.636], [0.52, 6.172, 22.654], [-3.947, 8.686, 23.341], [-4.386, 5.554, 23.331], [-4.833, 2.39, 23.339], [-7.069, 9.314, 23.34], [-7.508, 6.171, 23.346], [1.855, 4.273, 23.347], [-10.633, 6.793, 23.345], [-1.258, 4.907, 23.339], [-1.711, 1.759, 23.342]]}}], "notes_on_the_results": {"notes": ["at electron barriers under 0.28 eV the Fermi level is inside r²SCAN's own conduction band, whose electrons may hold the barrier up"]}, "run_times": ["structure search with the learned potential PET-MAD, 3 runs (245 to 280 atoms): 861 to 1,895 s each on 16 vCPUs (AMD EPYC, Intel Xeon).", "r²SCAN relaxation in our DFT code, 3 runs (245 to 280 atoms): 460 to 998 s each on 60 vCPUs (AMD EPYC, Intel Xeon).", "r²SCAN single point in our DFT code (280 atoms): 1,379 s on 60 vCPUs (AMD EPYC).", "r²SCAN single point in our DFT code, 2 runs (245 to 270 atoms): 145 to 254 s each on 60 vCPUs (AMD EPYC, Intel Xeon)."]}